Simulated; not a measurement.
{"formula": "C14H8N6S2", "space_group": "P-1", "property": "band gap", "method": {"name": "HSE06, without phonons or spin–orbit coupling, but for the values that name the coupling", "program": "dft", "known_error": ""}, "notes": ["HSE06's band edges were sought on its k-mesh, at points where the ground state's bands lie at or near their edges, and where its own levels pointed to a narrower gap. So a place that symmetry doesn't fix is usually taken from those bands, and is only rough.", "Coordinates of k are in the reciprocal axes of the conventional cell."], "structure": {"cell": {"a": 6.123, "b": 8.943, "c": 12.015, "alpha": 84.79, "beta": 85.03, "gamma": 78.49}, "sites": [["C", "2i", 0.0375, 0.1473, 0.3817], ["C", "2i", 0.1427, 0.0245, 0.7001], ["C", "2i", 0.1491, 0.8793, 0.6658], ["C", "2i", 0.2099, 0.8866, 0.3573], ["C", "2i", 0.2197, 0.0288, 0.3943], ["C", "2i", 0.2642, 0.1545, 0.9553], ["C", "2i", 0.2685, 0.1198, 0.0701], ["C", "2i", 0.3017, 0.5774, 0.2324], ["C", "2i", 0.3033, 0.6229, 0.1153], ["C", "2i", 0.3953, 0.7559, 0.3723], ["C", "2i", 0.4262, 0.1707, 0.1259], ["C", "2i", 0.4289, 0.7467, 0.9343], ["C", "2i", 0.4386, 0.6181, 0.3155], ["C", "2i", 0.4478, 0.7161, 0.0498], ["H", "2i", 0.0405, 0.2595, 0.4082], ["H", "2i", 0.142, 0.1181, 0.9088], ["H", "2i", 0.1511, 0.0558, 0.1147], ["H", "2i", 0.2952, 0.7891, 0.6745], ["H", "2i", 0.285, 0.0515, 0.7367], ["H", "2i", 0.3048, 0.7038, 0.894], ["H", "2i", 0.3658, 0.0453, 0.4328], ["H", "2i", 0.4324, 0.1478, 0.2158], ["N", "2i", 0.0325, 0.8607, 0.3094], ["N", "2i", 0.1544, 0.4896, 0.2662], ["N", "2i", 0.1537, 0.5682, 0.0648], ["N", "2i", 0.3811, 0.4801, 0.6534], ["N", "2i", 0.4022, 0.2341, 0.8955], ["N", "2i", 0.4534, 0.2429, 0.5548], ["S", "2i", 0.0236, 0.4702, 0.1581], ["S", "2i", 0.2736, 0.4016, 0.5599]], "relaxed_in": "r²SCAN+rVV10", "starting_structure": "a measured one from the Crystallography Open Database"}, "values": {"band_gap_eV": 3.48, "gap_type": "indirect", "valence_top_at": "Γ", "conduction_bottom_at": "near k = (0.31, 0.39, −0.33)", "least_direct_gap_eV": 3.54, "least_direct_gap_at": "zone-boundary point k = (0, 0, 0.5)", "band_gap_with_spin_orbit_eV": 3.48}, "ground_state": {"method": "r²SCAN+rVV10", "program": "dft", "energy_above_hull_meV_per_atom": 266, "band_gap_eV": 2.76, "magnetic_order": "none"}, "notes_on_the_results": {"notes": ["Spin–orbit coupling doesn't change the gap in r²SCAN on this structure, and so is taken not to change HSE06's.", "The remaining notes are on the crystal's structure and ground state.", "Its volume ends 6% smaller than in the measured structure from which it began. The calculation leaves out thermal and zero-point expansion."]}, "run_times": {"this_property": ["HSE06 single point with band energies (60 atoms, 18 k-points, bands at 8 k-points): 78 s on 32 vCPUs (Intel Xeon).", "r²SCAN single point, 2 runs (60 atoms): 11 s (16 k-points) and 32 s (72 k-points) on 16 vCPUs (Intel Xeon).", "r²SCAN single point with band energies, 3 runs (60 atoms, 16 k-points): from 12 s (bands at 15 k-points) to 53 s (bands at 75 k-points) on 16 vCPUs (Intel Xeon), summing to 1.8 min.", "r²SCAN+SOC single point with band energies (60 atoms, 16 k-points, with a search for the band edges over many further k-points): 40 s on 16 vCPUs (Intel Xeon).", "Together these used 92 vCPU-minutes.", "Of these, the runs added for a study of the band edges with spin–orbit coupling (methods run: r²SCAN, r²SCAN+SOC) used 50 vCPU-minutes.", "A calculation may also rest on runs that weren't added for it."]}}